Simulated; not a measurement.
{"formula": "BaSrZn2O2Se2", "space_group": "P3m1", "property": "point defect", "of": {"defect": "Sr vacancy"}, "method": {"name": "HSE06 supercell at one k-point, with the atoms held where r²SCAN left them after a search in PBEsol, and corrected for its size", "program": "VASP 6.6.1, with our DFT code for the band gap and the permittivities, and pydefect 0.10.1 for the correction", "known_error": "This sort of defect wasn't checked systematically, but donors' levels deeper than 0.1 eV were 0.3 eV from measured ones on average, and anion vacancies' 0.5 eV; it binds localised holes less deeply than our study in r²SCAN, by up to 2 eV in the widest gaps."}, "notes": ["Charges from +4 to −2 were calculated, in a supercell of 56 atoms whose images lie 10.8 Å apart. There, at one mean-value k-point, away from Γ, VASP relaxed 33 defect structures with PBEsol, and then, with r²SCAN, the best at each charge that the defect held. A relaxation stops, often at its first step in the second functional, once it is predicted to gain under 4 meV more in the first or 8 meV in the second, and that gain is counted. One that runs out of steps may have up to 50 meV left. The size correction (after Kumagai and Oba) uses a static permittivity of 9.0 to 11.9 by axis.", "The remaining notes are on the crystal's structure and ground state.", "The gap in r²SCAN is typically 20 to 30% too narrow, by our tests."], "caution": "Some of these results are doubtful; see the notes after them.", "values": {"stable_charges": null, "transition_levels": null}, "structure": {"cell": {"a": 4.091, "c": 12.048}, "sites": [["Ba", "1a", 0, 0, 0], ["Sr", "1b", "1/3", "2/3", 0.4996], ["Zn", "1c", "2/3", "1/3", 0.2891], ["Zn", "1c", "2/3", "1/3", 0.7716], ["O", "1c", "2/3", "1/3", 0.4456], ["O", "1c", "2/3", "1/3", 0.9285], ["Se", "1a", 0, 0, 0.6974], ["Se", "1b", "1/3", "2/3", 0.2145]], "relaxed_in": "r²SCAN", "starting_structure": "a calculated one from the Open Quantum Materials Database"}, "ground_state": {"method": "r²SCAN", "program": "our DFT code", "energy_above_hull_meV_per_atom": 24, "magnetic_order": "none"}, "notes_on_the_results": {"notes": ["VASP then ran HSE06 on eight of the defect's structures and on the perfect cell, with the atoms held. Those are the states that were stable in r²SCAN or might become so, and the hybrid hasn't tested any other charge. The valence-band top is the perfect cell's highest level, moved by r²SCAN's step from its k-point to the true top, and the gap of 3.1 eV is HSE06's by our DFT code.", "Its levels in HSE06 aren't settled, since not every run finished soundly.", "Counting from the valence-band top, the study from r²SCAN's energies, in the same gap, has (+4/+2) at 0.84 eV; (+2/−1) at 1.01 eV; (−1/−2) at 1.29 eV. That study's energy at a charge of −1 isn't plain r²SCAN's, whose self-interaction tends to spread a carrier. The trapped hole's energy is taken from its orbital, as calculated in the same structure without that carrier.", "These further numbers aren't settled. By HSE06's own states, at +4, +3, +2, +1, 0, −1 and −2, the metastable (−1/−2) lies 0.81 eV above the valence-band top, (+4/+2) lies 0.95 eV above the valence-band top and (+2/−2) lies 1.17 eV above the valence-band top."]}, "run_times": {"this_property": ["Our DFT code, r²SCAN single point (8 atoms, 72 k-points): 9 s on 4 vCPUs (AMD EPYC).", "Our DFT code, HSE06 single point (8 atoms, 72 k-points): 26 s on 16 vCPUs (AMD EPYC).", "Our DFT code, r²SCAN single point with band energies (8 atoms, 144 k-points, bands at 4 k-points): 9 s on 4 vCPUs (AMD EPYC).", "Our DFT code, r²SCAN DFPT Γ-point phonons, permittivity and Born charges with their ground state (8 atoms, 144 k-points, further k-points of its own for the field's response): 45 s on 16 vCPUs (AMD EPYC).", "pydefect, finite-size charge corrections, 44 runs: 2 to 5 s each on 4 vCPUs, summing to 2.0 min.", "Its runs, timed or not, include those on the perfect crystal, and the semilocal search for the defect's structures."]}}